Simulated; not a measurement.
{"formula": "KMgF3", "space_group": "Pm-3m", "property": "the elastic constants, and the bulk, shear and Young's moduli", "method": {"name": "small strains, starting from the crystal as relaxed in RPBE", "program": "our DFT code", "run_in": "RPBE", "as_run": ["Our DFT code strained the relaxed crystal, in RPBE."], "in_general": "The cell is strained slightly along each independent direction, its atoms are relaxed, and the elastic constants are read from the stresses, in the ground state's own method and magnetic order. The moduli are Hill's means for a dense polycrystal at 0 K. They say how a perfect crystal gives at first, and nothing of when it yields or breaks. Our DFT code, VASP or ABINIT gives the forces and stresses, and our own scripts fit the constants to them. Outside our DFT code they also relax the atoms, and they correct VASP's stress for its cutoff."}, "notes": ["Our DFT code strained the relaxed crystal, in RPBE."], "structure": {"cell": {"a": 4.138}, "sites": [["K", "1a", 0, 0, 0], ["Mg", "1b", 0.5, 0.5, 0.5], ["F", "3c", 0, 0.5, 0.5]], "relaxed_in": "RPBE", "starting_structure": "a measured one from the Crystallography Open Database"}, "values": {"bulk_modulus_in_GPa": 57, "shear_modulus_in_GPa": 37, "Young's_modulus_in_GPa": 92}, "notes_on_the_results": {"notes": ["Elastic constants in GPa (atoms relaxed under strains of about 1%): C₁₁ = 99.8, C₁₂ = 35.1, C₄₄ = 41.0.", "A polycrystal, by Hill's mean: bulk modulus 56.7 GPa, shear modulus 37.3 GPa, Young's modulus 91.8 GPa, Poisson's ratio 0.23."]}, "run_times": {"this_calculation": ["Our DFT code, RPBE relaxation in a fixed cell for the elastic constants, 2 runs (5 atoms, 256 k-points, 1 step): 2 s each on 4 vCPUs (AMD EPYC)."]}}